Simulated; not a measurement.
{"formula": "Ba3Ti2O7", "space_group": "I4/mmm", "property": "electric field gradients and quadrupole couplings", "method": {"name": "r²SCAN", "program": "dft", "known_error": "In our tests on 74 crystals, 83 quadrupole couplings of various elements lay typically 10% from the measured ones, and within 25% four times in five, though small ones can be far off."}, "notes": ["The gradients are for atoms at rest. Vzz is the tensor's principal value of largest size. A coupling is the size of eQVzz/h, for the isotope's tabulated quadrupole moment Q (Stone, IAEA, INDC(NDS)-0833, 2021). A site's number counts its element's sites in the structure's order.", "The remaining notes are on the crystal's structure and ground state.", "The gap in r²SCAN is typically 20 to 30% too narrow, by our tests."], "structure": {"cell": {"a": 4.004, "c": 21.34}, "sites": [["Ba", "2a", 0, 0, 0], ["Ba", "4e", 0, 0, 0.1833], ["Ti", "4e", 0, 0, 0.405], ["O", "2b", 0, 0, 0.5], ["O", "4e", 0, 0, 0.3142], ["O", "8g", 0, 0.5, 0.0945]], "relaxed_in": "r²SCAN", "starting_structure": "a calculated one from the Alexandria database"}, "values": {"sites": {"Ba1": {"Vzz_1e21_V_per_m2": 2.38, "asymmetry": 0.0, "isotope": "137Ba", "quadrupole_coupling_size_MHz": 13.6, "highest_NQR_line_MHz": 6.79}, "Ba2": {"Vzz_1e21_V_per_m2": -1.3, "asymmetry": 0.0, "isotope": "137Ba", "quadrupole_coupling_size_MHz": 7.41, "highest_NQR_line_MHz": 3.7}, "Ti": {"Vzz_1e21_V_per_m2": -2.39, "asymmetry": 0.0, "Vzz_axis": "along c (towards a neighbouring O)", "isotope": "49Ti", "quadrupole_coupling_size_MHz": 14.3, "highest_NQR_line_MHz": 3.06}, "O1": {"Vzz_1e21_V_per_m2": 2.23, "asymmetry": 0.0, "isotope": "17O", "quadrupole_coupling_size_MHz": 1.38, "highest_NQR_line_MHz": 0.413}, "O2": {"Vzz_1e21_V_per_m2": 0.51, "asymmetry": 0.0, "isotope": "17O", "quadrupole_coupling_size_MHz": 0.316, "highest_NQR_line_MHz": 0.095}, "O3": {"Vzz_1e21_V_per_m2": 2.67, "asymmetry": 0.43, "isotope": "17O", "quadrupole_coupling_size_MHz": 1.65, "highest_NQR_line_MHz": 0.479}}}, "ground_state": {"method": "r²SCAN", "program": "dft", "energy_above_hull_meV_per_atom": 7, "magnetic_order": "none"}, "run_times": {"this_property": ["r²SCAN single point with electric field gradients (12 atoms, 243 k-points): 8 s on 4 vCPUs (AMD EPYC)."]}}